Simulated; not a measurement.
{"material": "Ru on AlSb(110)", "family": "semiconductors under one contact", "design": {"semiconductor": "AlSb", "face": "(110)", "contact": "Ru"}, "name": "Ru on AlSb(110)", "semiconductor": "AlSb", "semiconductor_face": "(110)", "contact": "Ru", "contact_structure": "hcp", "contact_space_group": "P6_3/mmc", "spin": "none, so any magnetic order is left out", "terminating_element": null, "segregated_element": null, "method": "Periodic cells of alternating semiconductor and contact, each with two interfaces and its own orientation of the contact, which takes the strain. The learned potential PET-MAD chose each cell's endings and arrangement. Our DFT code then relaxed all but the semiconductor's middle in r²SCAN (PAW, 480 eV). A barrier joins r²SCAN's Fermi level to the bulk's HSE06 band edges through the electrostatic potential in that middle, with spin–orbit coupling in the valence edge. It and the interface energy are means of the cell's two interfaces. The interface energy is against the bulk semiconductor and the strained contact, whose strain energy is the learned potential's, at the chemical potentials given, which are in the middle of any range that is left free, and against the pure element for any added atoms. That with no reservoir has each cell at the potentials that favour it least, of those that the two crystals allow. A relaxation has settled once its forces are under 0.12 eV/Å and the next step promises under 0.03 eV, or once they are under 0.35 eV/Å and two steps have gained under 0.03 eV.", "check_against_measurements": {"summary": "The calculated electron barriers were compared with 84 published values, for cleanly laid metals and a few silicides on 16 semiconductors, and their difference between two semiconductors under one contact was 0.42 eV off (root mean square), or 0.38 eV without two partly finished cases. Diamond, SiC, GaN and ZnO were then set aside, as their barriers had been 0.6 to 1.2 eV off in separate checks of changing the contact, and on the other eleven it was 0.30 eV off, against 0.58 eV for predicting none, with barriers that were 0.16 eV too low on average, and nearly 0.4 eV on ZnS, ZnTe and CdTe. The difference between two contacts on one III–V crystal was worse than predicting none, and so was that between two nitrides or other such compounds on Si or Ge. On Ge, counting a later comparison, six of the seven contacts that were calculated under 0.35 eV measure 0.49 to 0.60. The ordered alloys, InAs, GaSb, AlSb, AlP, BP, BAs, BeTe, CdSe, the polar faces of CdS, compound contacts on any of these but Si and Ge, hole barriers, interface energies and the effect of changing the face are unchecked.", "properties": {"electron barrier": {"bar": "missed, with an error in a change of 0.42 eV, against a bar of 0.40 and 1.50 for predicting no change, once two partly finished cases are counted", "least_change_taken_as_resolved": "0.45 eV"}}, "failed": {"a barrier's change between two contacts on one III–V crystal": "an error in a change of 0.22 eV, against a bar of 0.40 and 0.17 for predicting no change", "a barrier's change between two nitrides or other such compounds on Si or Ge": "an error in a change of 0.36 eV, against a bar of 0.40 and 0.26 for predicting no change"}}, "notes": ["every interface is clean and at 0 K; the search lets the outer 3 to 4 Å of each crystal mix, which for a reactive metal can take up most or all of the contact, as that may be only 11 Å thick", "the search is short and can miss the lowest arrangement, and the barriers have no image lowering or band bending", "the k-mesh is shifted to leave out the zone's centre, so states at a band's very edge aren't sampled; a negative barrier means that the Fermi level lies in the band, and its size is rough", "VASP supplied the band edges' small steps from the k-mesh to the true extrema, and the spin–orbit shift"], "electron_barrier_eV": 0.63, "hole_barrier_eV": 0.94, "hse06_band_gap_eV": 1.57, "interface_energy_J_per_m2": 0.89, "interface_energy_with_no_reservoir_J_per_m2": 0.95, "values_are": "means over the cells", "cells_without_a_result": 0, "barrier_standard_error_eV": 0.1, "barrier_standard_error_is": "from the 0.14 eV by which such a contact's cells usually scatter", "chemical_potentials_against_the_elements_eV": {"Al": -0.27, "Sb": -0.27, "Ru": 0.0}, "cells": [{"contact_face": "(10-11)", "contact_strains_percent": [6.7, -3.7], "area_angstrom2": 54.0, "formula": "Al28Ru52Sb25", "electron_barrier_eV": 0.72, "hole_barrier_eV": 0.85, "interface_energy_J_per_m2": 0.76, "rough_electron_barriers_at_the_semiconductors_upper_and_lower_faces_from_the_field_in_its_middle_eV": [0.57, 0.88], "k_mesh": [4, 4, 1], "largest_force_eV_per_angstrom": 0.042, "relaxation_settled": true, "thickest_mixed_layer_angstrom": 0.4, "contact_atoms": 52, "contact_atoms_over_3.6_angstrom_from_the_semiconductors": 27, "structure_from_the_learned_potential": {"lattice_angstrom": [[0.0, 6.18, 0.0], [-8.74, 0.0, 0.0], [4.286, -0.96, 40.434]], "species": ["Ru", "Ru", "Ru", "Ru", "Ru", "Ru", "Ru", "Ru", "Ru", "Al", "Ru", "Ru", "Al", "Ru", "Sb", "Ru", "Al", "Al", "Sb", "Sb", "Sb", "Al", "Al", "Sb", "Al", "Al", "Sb", "Sb", "Al", "Al", "Sb", "Sb", "Al", "Al", "Sb", "Sb", "Al", "Al", "Sb", "Sb", "Al", "Al", "Sb", "Sb", "Al", "Al", "Sb", "Sb", "Al", "Al", "Sb", "Sb", "Sb", "Al", "Al", "Sb", "Al", "Sb", "Al", "Sb", "Sb", "Sb", "Al", "Al", "Al", "Ru", "Ru", "Ru", "Ru", "Al", "Ru", "Ru", "Ru", "Ru", "Ru", "Ru", "Ru", "Ru", "Ru", "Ru", "Ru", "Ru", "Ru", "Ru", "Ru", "Ru", "Ru", "Ru", "Ru", "Ru", "Ru", "Ru", "Ru", "Ru", "Ru", "Ru", "Ru", "Ru", "Ru", "Ru", "Ru", "Ru", "Ru", "Ru", "Ru"], "cartesian_positions_angstrom": [[-7.475, 0.368, -14.179], [-0.893, 1.938, -14.153], [-5.322, 4.995, -14.119], [-3.063, 3.504, -14.068], [-2.62, 6.012, -13.915], [-4.817, 1.432, -13.834], [-7.023, 3.008, -13.777], [-0.495, 4.489, -13.718], [-2.732, 1.76, -12.172], [-0.65, 0.3, -12.088], [-4.876, 3.377, -12.025], [-7.153, 4.916, -12.012], [-4.338, 5.92, -11.891], [-0.094, 2.802, -11.723], [-6.646, 1.271, -11.669], [-2.324, 4.41, -11.677], [-6.621, 3.326, -10.024], [-1.903, 2.374, -10.002], [-0.216, 4.817, -9.915], [-4.025, 4.309, -9.589], [-6.575, 1.661, -7.772], [-4.435, 6.196, -7.653], [-8.706, 0.028, -7.583], [-2.186, 1.452, -7.557], [-2.185, 3.09, -5.463], [-6.555, 3.09, -5.463], [-4.37, 4.635, -5.463], [0.0, 4.635, -5.463], [0.0, 0.0, -3.278], [-4.37, 0.0, -3.278], [-2.185, 1.545, -3.278], [-6.555, 1.545, -3.278], [-6.555, 3.09, -1.092], [-2.185, 3.09, -1.092], [0.0, 4.635, -1.092], [-4.37, 4.635, -1.092], [-4.37, 0.0, 1.092], [0.0, 0.0, 1.092], [-6.555, 1.545, 1.092], [-2.185, 1.545, 1.092], [-2.185, 3.09, 3.278], [-6.555, 3.09, 3.278], [-4.37, 4.635, 3.278], [0.0, 4.635, 3.278], [0.0, 0.0, 5.463], [-4.37, 0.0, 5.463], [-2.185, 1.545, 5.463], [-6.555, 1.545, 5.463], [-6.554, 3.11, 7.612], [-2.196, 3.087, 7.629], [-0.016, 4.631, 7.663], [-4.36, 4.637, 7.666], [-6.529, 1.486, 9.747], [-0.014, 0.041, 9.802], [-4.345, 6.152, 9.86], [-2.206, 1.573, 9.852], [-6.624, 3.034, 11.864], [-8.725, 4.663, 11.969], [-2.164, 3.119, 12.03], [-4.476, 4.641, 12.113], [-1.768, 1.417, 14.144], [-6.84, 1.693, 14.243], [-7.788, 5.235, 14.417], [-2.85, 4.114, 14.6], [-4.848, 5.854, 14.601], [-2.772, 6.168, 16.047], [-4.908, 1.689, 16.142], [-7.134, 3.371, 16.143], [-0.103, 1.057, 16.189], [-0.666, 4.674, 16.307], [-2.348, 2.619, 16.476], [-4.543, 4.175, 16.507], [-6.575, 5.817, 16.534], [-4.504, 0.026, 18.124], [-6.746, 1.581, 18.118], [-0.158, 3.013, 18.131], [-2.442, 4.602, 18.204], [-1.884, 0.979, 18.43], [-8.44, 5.688, 18.483], [-6.274, 4.146, 18.494], [-4.101, 2.553, 18.518], [-4.197, 4.489, 20.214], [-6.39, 6.047, 20.199], [-8.586, 1.404, 20.195], [-2.011, 2.922, 20.17], [-5.952, 2.419, 20.527], [-8.134, 3.966, 20.503], [-1.572, 5.505, 20.512], [-3.756, 0.873, 20.51], [-6.058, 4.34, 22.223], [-8.231, 5.887, 22.227], [-1.677, 1.247, 22.229], [-3.872, 2.8, 22.223], [-7.786, 2.279, 22.551], [-1.249, 3.815, 22.543], [-3.421, 5.363, 22.559], [-5.602, 0.728, 22.561], [-7.924, 4.189, 24.241], [-1.354, 5.733, 24.272], [-3.528, 1.105, 24.264], [-5.717, 2.648, 24.288], [-0.892, 2.122, 24.59], [-3.076, 3.662, 24.586], [-5.264, 5.223, 24.591], [-7.463, 0.59, 24.614]]}, "structure_relaxed_in_r2scan": {"lattice_angstrom": [[0.0, 6.18, 0.0], [-8.74, 0.0, 0.0], [4.282, -0.959, 40.39]], "species": ["Ru", "Ru", "Ru", "Ru", "Ru", "Ru", "Ru", "Ru", "Ru", "Al", "Ru", "Ru", "Al", "Ru", "Sb", "Ru", "Al", "Al", "Sb", "Sb", "Sb", "Al", "Al", "Sb", "Al", "Al", "Sb", "Sb", "Al", "Al", "Sb", "Sb", "Al", "Al", "Sb", "Sb", "Al", "Al", "Sb", "Sb", "Al", "Al", "Sb", "Sb", "Al", "Al", "Sb", "Sb", "Al", "Al", "Sb", "Sb", "Sb", "Al", "Al", "Sb", "Al", "Sb", "Al", "Sb", "Sb", "Sb", "Al", "Al", "Al", "Ru", "Ru", "Ru", "Ru", "Al", "Ru", "Ru", "Ru", "Ru", "Ru", "Ru", "Ru", "Ru", "Ru", "Ru", "Ru", "Ru", "Ru", "Ru", "Ru", "Ru", "Ru", "Ru", "Ru", "Ru", "Ru", "Ru", "Ru", "Ru", "Ru", "Ru", "Ru", "Ru", "Ru", "Ru", "Ru", "Ru", "Ru", "Ru", "Ru"], "cartesian_positions_angstrom": [[-7.496, 0.36, -14.156], [-0.902, 1.951, -14.095], [-5.362, 5.007, -14.076], [-3.085, 3.501, -13.996], [-2.634, 6.018, -13.888], [-4.818, 1.462, -13.798], [-7.057, 3.01, -13.734], [-0.524, 4.475, -13.685], [-2.756, 1.754, -12.13], [-0.64, 0.332, -12.096], [-4.866, 3.419, -11.987], [-7.179, 4.944, -11.986], [-4.344, 5.935, -11.863], [-0.084, 2.831, -11.664], [-6.641, 1.296, -11.645], [-2.332, 4.477, -11.648], [-6.653, 3.362, -10.029], [-1.974, 2.421, -9.955], [-0.24, 4.841, -9.906], [-4.041, 4.246, -9.517], [-6.575, 1.69, -7.775], [-4.441, 6.204, -7.687], [-8.681, 0.037, -7.578], [-2.171, 1.431, -7.532], [-2.185, 3.09, -5.463], [-6.555, 3.09, -5.463], [-4.37, 4.635, -5.463], [0.0, 4.635, -5.463], [0.0, 0.0, -3.278], [-4.37, 0.0, -3.278], [-2.185, 1.545, -3.278], [-6.555, 1.545, -3.278], [-6.555, 3.09, -1.092], [-2.185, 3.09, -1.092], [0.0, 4.635, -1.092], [-4.37, 4.635, -1.092], [-4.37, 0.0, 1.092], [0.0, 0.0, 1.092], [-6.555, 1.545, 1.092], [-2.185, 1.545, 1.092], [-2.185, 3.09, 3.278], [-6.555, 3.09, 3.278], [-4.37, 4.635, 3.278], [0.0, 4.635, 3.278], [0.0, 0.0, 5.463], [-4.37, 0.0, 5.463], [-2.185, 1.545, 5.463], [-6.555, 1.545, 5.463], [-6.569, 3.12, 7.621], [-2.205, 3.066, 7.659], [-0.037, 4.634, 7.654], [-4.366, 4.631, 7.65], [-6.55, 1.496, 9.738], [-0.021, 0.036, 9.812], [-4.379, 6.145, 9.848], [-2.229, 1.564, 9.888], [-6.644, 2.979, 11.899], [-8.733, 4.645, 11.969], [-2.213, 3.142, 12.076], [-4.53, 4.652, 12.09], [-1.654, 1.435, 14.167], [-6.864, 1.621, 14.296], [-7.513, 4.899, 14.343], [-2.768, 4.116, 14.626], [-4.765, 5.88, 14.605], [-2.722, 6.196, 16.056], [-4.889, 1.716, 16.17], [-7.14, 3.324, 16.216], [-0.072, 1.164, 16.349], [-0.612, 4.7, 16.285], [-2.32, 2.619, 16.483], [-4.487, 4.188, 16.5], [-6.572, 5.825, 16.46], [-4.53, 0.041, 18.128], [-6.774, 1.558, 18.087], [-0.178, 3.03, 18.165], [-2.426, 4.629, 18.205], [-1.882, 0.989, 18.453], [-8.444, 5.69, 18.498], [-6.219, 4.153, 18.478], [-4.037, 2.582, 18.514], [-4.204, 4.478, 20.207], [-6.382, 6.051, 20.203], [-8.571, 1.422, 20.226], [-2.002, 2.935, 20.184], [-5.992, 2.415, 20.516], [-8.132, 3.956, 20.519], [-1.57, 5.522, 20.514], [-3.766, 0.867, 20.511], [-6.053, 4.357, 22.233], [-8.253, 5.881, 22.232], [-1.697, 1.25, 22.235], [-3.878, 2.807, 22.222], [-7.758, 2.294, 22.551], [-1.264, 3.819, 22.545], [-3.44, 5.366, 22.554], [-5.601, 0.739, 22.559], [-7.945, 4.181, 24.238], [-1.343, 5.769, 24.288], [-3.528, 1.128, 24.278], [-5.712, 2.676, 24.29], [-0.922, 2.13, 24.6], [-3.101, 3.665, 24.558], [-5.262, 5.257, 24.585], [-7.497, 0.592, 24.609]]}}, {"contact_face": "(0001)", "contact_strains_percent": [6.1, 0.5], "area_angstrom2": 108.0, "formula": "Al54Ru128Sb54", "electron_barrier_eV": 0.54, "hole_barrier_eV": 1.03, "interface_energy_J_per_m2": 1.01, "k_mesh": [4, 2, 1], "largest_force_eV_per_angstrom": 0.041, "relaxation_settled": true, "thickest_mixed_layer_angstrom": 0.0, "contact_atoms": 128, "contact_atoms_over_3.6_angstrom_from_the_semiconductors": 96, "structure_from_the_learned_potential": {"lattice_angstrom": [[4.37, 6.18, 0.0], [-13.11, 6.18, 0.0], [-3.954, -1.721, 45.455]], "species": ["Ru", "Ru", "Ru", "Ru", "Ru", "Ru", "Ru", "Ru", "Ru", "Ru", "Ru", "Ru", "Ru", "Ru", "Ru", "Ru", "Ru", "Ru", "Ru", "Ru", "Ru", "Ru", "Ru", "Ru", "Ru", "Ru", "Ru", "Ru", "Ru", "Ru", "Ru", "Ru", "Al", "Al", "Al", "Al", "Al", "Sb", "Sb", "Sb", "Sb", "Sb", "Sb", "Al", "Sb", "Al", "Al", "Sb", "Sb", "Al", "Sb", "Al", "Sb", "Al", "Al", "Sb", "Sb", "Al", "Sb", "Al", "Sb", "Sb", "Al", "Al", "Sb", "Al", "Al", "Al", "Al", "Al", "Sb", "Sb", "Sb", "Sb", "Al", "Al", "Al", "Al", "Sb", "Sb", "Sb", "Sb", "Al", "Al", "Al", "Al", "Sb", "Sb", "Sb", "Sb", "Al", "Al", "Al", "Al", "Sb", "Sb", "Sb", "Sb", "Al", "Al", "Al", "Al", "Sb", "Sb", "Sb", "Sb", "Al", "Al", "Al", "Al", "Sb", "Sb", "Sb", "Sb", "Al", "Sb", "Sb", "Al", "Al", "Al", "Sb", "Sb", "Al", "Sb", "Sb", "Al", "Al", "Sb", "Al", "Sb", "Sb", "Sb", "Sb", "Sb", "Sb", "Al", "Al", "Al", "Al", "Al", "Ru", "Ru", "Ru", "Ru", "Ru", "Ru", "Ru", "Ru", "Ru", "Ru", "Ru", "Ru", "Ru", "Ru", "Ru", "Ru", "Ru", "Ru", "Ru", "Ru", "Ru", "Ru", "Ru", "Ru", "Ru", "Ru", "Ru", "Ru", "Ru", "Ru", "Ru", "Ru", "Ru", "Ru", "Ru", "Ru", "Ru", "Ru", "Ru", "Ru", "Ru", "Ru", "Ru", "Ru", "Ru", "Ru", "Ru", "Ru", "Ru", "Ru", "Ru", "Ru", "Ru", "Ru", "Ru", "Ru", "Ru", "Ru", "Ru", "Ru", "Ru", "Ru", "Ru", "Ru", "Ru", "Ru", "Ru", "Ru", "Ru", "Ru", "Ru", "Ru", "Ru", "Ru", "Ru", "Ru", "Ru", "Ru", "Ru", "Ru", "Ru", "Ru", "Ru", "Ru", "Ru", "Ru", "Ru", "Ru", "Ru", "Ru", "Ru", "Ru", "Ru", "Ru", "Ru", "Ru"], "cartesian_positions_angstrom": [[-3.822, 3.358, -18.6], [-4.919, 7.989, -18.599], [-10.373, 6.42, -18.601], [1.643, 4.906, -18.586], [-9.537, 9.145, -18.585], [-2.961, 6.053, -18.568], [0.761, 2.136, -18.562], [-0.292, 6.799, -18.557], [-5.784, 5.237, -18.547], [-8.423, 4.481, -18.549], [-1.876, 1.382, -18.54], [-1.07, 4.164, -18.544], [-6.853, 9.88, -18.544], [-7.639, 7.231, -18.539], [-8.736, 11.84, -18.502], [-2.173, 8.775, -18.489], [-10.711, 7.993, -16.572], [-3.394, 7.577, -16.539], [-0.518, 8.377, -16.522], [-7.078, 11.463, -16.507], [3.139, 4.454, -16.507], [-2.282, 2.999, -16.53], [-4.103, 4.919, -16.529], [-8.848, 6.065, -16.516], [0.518, 3.761, -16.517], [-6.034, 6.895, -16.498], [-5.28, 9.504, -16.483], [1.276, 6.452, -16.473], [-8.03, 8.764, -16.406], [-1.446, 5.723, -16.34], [-0.325, 1.012, -16.286], [-6.938, 4.056, -16.233], [-2.05, 8.326, -14.613], [1.024, 2.239, -14.574], [-9.316, 7.662, -14.574], [-2.03, 1.544, -14.56], [-6.463, 8.464, -14.516], [-8.631, 11.392, -14.424], [-5.582, 5.417, -14.416], [0.38, 5.212, -14.346], [-8.802, 4.569, -14.323], [-2.652, 4.442, -14.318], [-10.932, 7.82, -12.092], [-8.708, 6.188, -12.064], [-2.197, 7.686, -12.025], [-4.438, 6.179, -12.016], [-8.684, 12.332, -11.879], [-6.574, 7.822, -11.913], [-2.124, 1.476, -11.891], [0.029, 6.201, -11.859], [-4.389, 4.605, -9.875], [-2.212, 9.276, -9.864], [-8.742, 4.67, -9.858], [-10.905, 9.292, -9.823], [-2.19, 3.116, -9.801], [0.002, 4.596, -9.774], [-8.71, 10.793, -9.743], [-6.532, 9.312, -9.738], [-2.2, 7.731, -7.679], [-4.361, 6.154, -7.659], [-10.912, 7.72, -7.665], [-2.202, 1.55, -7.649], [-8.727, 6.185, -7.637], [-0.013, 6.195, -7.618], [-6.53, 7.703, -7.632], [-0.009, 0.036, -7.601], [-6.555, 9.27, -5.463], [-6.555, 3.09, -5.463], [-10.925, 9.27, -5.463], [-2.185, 3.09, -5.463], [-8.74, 4.635, -5.463], [-4.37, 4.635, -5.463], [-8.74, 10.816, -5.463], [0.0, 4.635, -5.463], [-8.74, 6.18, -3.278], [-4.37, 6.18, -3.278], [0.0, 0.0, -3.278], [0.0, 6.18, -3.278], [-6.555, 7.725, -3.278], [-2.185, 7.725, -3.278], [-10.925, 7.725, -3.278], [-2.185, 1.545, -3.278], [-6.555, 9.27, -1.092], [-6.555, 3.09, -1.092], [-10.925, 9.27, -1.092], [-2.185, 3.09, -1.092], [-8.74, 4.635, -1.092], [-4.37, 4.635, -1.092], [-8.74, 10.816, -1.092], [0.0, 4.635, -1.092], [-8.74, 6.18, 1.092], [-4.37, 6.18, 1.092], [0.0, 0.0, 1.092], [0.0, 6.18, 1.092], [-6.555, 7.725, 1.092], [-2.185, 7.725, 1.092], [-10.925, 7.725, 1.092], [-2.185, 1.545, 1.092], [-6.555, 9.27, 3.278], [-6.555, 3.09, 3.278], [2.185, 3.09, 3.278], [-2.185, 3.09, 3.278], [-8.74, 4.635, 3.278], [-4.37, 4.635, 3.278], [-8.74, 10.816, 3.278], [0.0, 4.635, 3.278], [-8.74, 6.18, 5.463], [-4.37, 6.18, 5.463], [0.0, 0.0, 5.463], [0.0, 6.18, 5.463], [-6.555, 7.725, 5.463], [-2.185, 7.725, 5.463], [-10.925, 7.725, 5.463], [-2.185, 1.545, 5.463], [-6.547, 9.338, 7.55], [-8.746, 10.77, 7.604], [0.005, 4.593, 7.626], [-2.177, 3.099, 7.624], [-2.204, 9.281, 7.648], [-10.93, 9.248, 7.657], [-8.739, 4.668, 7.667], [-4.377, 4.604, 7.678], [0.026, 6.237, 9.69], [-6.565, 7.856, 9.714], [-2.089, 1.458, 9.729], [-4.435, 6.212, 9.792], [-8.702, 12.213, 9.809], [-2.2, 7.723, 9.83], [-8.695, 6.223, 9.844], [-10.979, 7.753, 9.933], [-8.821, 4.687, 12.116], [-5.622, 5.534, 12.184], [-2.699, 4.572, 12.198], [0.372, 5.378, 12.227], [-8.587, 10.892, 12.214], [-6.416, 8.555, 12.316], [-1.966, 1.696, 12.378], [0.928, 2.264, 12.392], [-9.438, 7.723, 12.418], [-2.108, 8.258, 12.456], [-6.971, 4.21, 14.018], [-8.085, 8.99, 14.092], [-1.486, 5.976, 14.11], [-0.392, 1.237, 14.245], [1.256, 6.696, 14.298], [-6.117, 7.015, 14.292], [-11.578, 5.534, 14.301], [-5.327, 9.712, 14.302], [0.425, 3.887, 14.335], [-8.933, 6.185, 14.331], [-4.227, 5.076, 14.356], [3.042, 4.715, 14.346], [-2.376, 3.123, 14.387], [-4.988, 2.396, 14.373], [-3.521, 7.763, 14.394], [-10.811, 8.161, 14.408], [-8.407, 10.518, 16.32], [-6.539, 8.598, 16.343], [-1.838, 7.421, 16.345], [-7.312, 5.84, 16.344], [2.811, 6.296, 16.376], [-5.444, 3.954, 16.368], [-3.719, 9.405, 16.36], [-0.757, 2.766, 16.388], [0.03, 5.515, 16.373], [-9.157, 7.853, 16.375], [-2.604, 4.787, 16.398], [-11.991, 7.014, 16.405], [-10.072, 5.082, 16.398], [1.957, 3.569, 16.427], [-4.638, 6.611, 16.424], [-3.502, 1.992, 16.45], [-3.396, 7.812, 18.469], [-4.229, 5.073, 18.481], [-0.709, 8.57, 18.502], [-5.322, 9.707, 18.472], [-6.188, 7.019, 18.475], [-6.96, 4.322, 18.493], [-8.047, 8.977, 18.483], [-8.853, 6.26, 18.461], [3.171, 4.725, 18.485], [-10.772, 8.169, 18.479], [-7.26, 11.64, 18.494], [1.233, 6.614, 18.495], [0.392, 3.944, 18.493], [-0.409, 1.223, 18.513], [-1.485, 5.887, 18.494], [-2.3, 3.184, 18.488], [-4.58, 6.663, 20.564], [-5.402, 3.954, 20.595], [-1.865, 7.429, 20.593], [-6.494, 8.588, 20.583], [-7.326, 5.881, 20.588], [-3.765, 9.354, 20.588], [-9.219, 7.81, 20.584], [-10.036, 5.111, 20.571], [1.983, 3.571, 20.572], [-11.95, 7.04, 20.59], [-8.416, 10.514, 20.596], [0.06, 5.498, 20.6], [-0.765, 2.794, 20.593], [2.79, 6.261, 20.601], [-2.666, 4.73, 20.593], [-3.487, 2.023, 20.583], [-3.414, 7.795, 22.706], [-4.223, 5.107, 22.68], [-0.675, 8.569, 22.689], [-5.322, 9.73, 22.684], [-6.133, 7.028, 22.679], [-6.964, 4.324, 22.69], [-8.048, 8.955, 22.687], [-8.876, 6.25, 22.7], [3.14, 4.697, 22.708], [-10.777, 8.191, 22.681], [-7.225, 11.656, 22.684], [1.232, 6.642, 22.691], [0.422, 3.933, 22.683], [-0.404, 1.234, 22.689], [-1.496, 5.873, 22.692], [-2.322, 3.162, 22.699], [-4.607, 6.644, 24.791], [-5.39, 3.963, 24.775], [-1.821, 7.432, 24.805], [-6.486, 8.575, 24.794], [-7.281, 5.902, 24.785], [-3.773, 9.375, 24.798], [-9.226, 7.832, 24.793], [-10.064, 5.094, 24.796], [1.947, 3.545, 24.794], [-11.947, 7.044, 24.772], [-8.377, 10.514, 24.794], [0.058, 5.476, 24.789], [-0.736, 2.808, 24.785], [2.784, 6.277, 24.79], [-2.669, 4.745, 24.789], [-3.505, 2.008, 24.798]]}, "structure_relaxed_in_r2scan": {"lattice_angstrom": [[4.37, 6.18, 0.0], [-13.11, 6.18, 0.0], [-4.018, -1.702, 45.418]], "species": ["Ru", "Ru", "Ru", "Ru", "Ru", "Ru", "Ru", "Ru", "Ru", "Ru", "Ru", "Ru", "Ru", "Ru", "Ru", "Ru", "Ru", "Ru", "Ru", "Ru", "Ru", "Ru", "Ru", "Ru", "Ru", "Ru", "Ru", "Ru", "Ru", "Ru", "Ru", "Ru", "Al", "Al", "Al", "Al", "Al", "Sb", "Sb", "Sb", "Sb", "Sb", "Sb", "Al", "Sb", "Al", "Al", "Sb", "Sb", "Al", "Sb", "Al", "Sb", "Al", "Al", "Sb", "Sb", "Al", "Sb", "Al", "Sb", "Sb", "Al", "Al", "Sb", "Al", "Al", "Al", "Al", "Al", "Sb", "Sb", "Sb", "Sb", "Al", "Al", "Al", "Al", "Sb", "Sb", "Sb", "Sb", "Al", "Al", "Al", "Al", "Sb", "Sb", "Sb", "Sb", "Al", "Al", "Al", "Al", "Sb", "Sb", "Sb", "Sb", "Al", "Al", "Al", "Al", "Sb", "Sb", "Sb", "Sb", "Al", "Al", "Al", "Al", "Sb", "Sb", "Sb", "Sb", "Al", "Sb", "Sb", "Al", "Al", "Al", "Sb", "Sb", "Al", "Sb", "Sb", "Al", "Al", "Sb", "Al", "Sb", "Sb", "Sb", "Sb", "Sb", "Sb", "Al", "Al", "Al", "Al", "Al", "Ru", "Ru", "Ru", "Ru", "Ru", "Ru", "Ru", "Ru", "Ru", "Ru", "Ru", "Ru", "Ru", "Ru", "Ru", "Ru", "Ru", "Ru", "Ru", "Ru", "Ru", "Ru", "Ru", "Ru", "Ru", "Ru", "Ru", "Ru", "Ru", "Ru", "Ru", "Ru", "Ru", "Ru", "Ru", "Ru", "Ru", "Ru", "Ru", "Ru", "Ru", "Ru", "Ru", "Ru", "Ru", "Ru", "Ru", "Ru", "Ru", "Ru", "Ru", "Ru", "Ru", "Ru", "Ru", "Ru", "Ru", "Ru", "Ru", "Ru", "Ru", "Ru", "Ru", "Ru", "Ru", "Ru", "Ru", "Ru", "Ru", "Ru", "Ru", "Ru", "Ru", "Ru", "Ru", "Ru", "Ru", "Ru", "Ru", "Ru", "Ru", "Ru", "Ru", "Ru", "Ru", "Ru", "Ru", "Ru", "Ru", "Ru", "Ru", "Ru", "Ru", "Ru", "Ru", "Ru"], "cartesian_positions_angstrom": [[-3.785, 3.326, -18.601], [-4.85, 7.974, -18.6], [-10.33, 6.398, -18.598], [1.704, 4.893, -18.585], [-9.509, 9.144, -18.611], [-2.932, 6.058, -18.58], [0.84, 2.15, -18.574], [-0.212, 6.834, -18.572], [-5.715, 5.25, -18.572], [-8.358, 4.497, -18.562], [-1.821, 1.393, -18.562], [-1.024, 4.116, -18.572], [-6.775, 9.899, -18.572], [-7.584, 7.196, -18.567], [-8.678, 11.838, -18.55], [-2.12, 8.764, -18.509], [-10.649, 7.98, -16.606], [-3.326, 7.589, -16.555], [-0.502, 8.373, -16.524], [-7.091, 11.447, -16.539], [3.252, 4.484, -16.556], [-2.231, 3.002, -16.57], [-4.069, 4.901, -16.568], [-8.79, 6.069, -16.552], [0.559, 3.768, -16.542], [-6.007, 6.906, -16.515], [-5.224, 9.5, -16.527], [1.321, 6.445, -16.514], [-7.975, 8.74, -16.512], [-1.398, 5.671, -16.449], [-0.28, 0.979, -16.329], [-6.889, 4.048, -16.242], [-2.03, 8.327, -14.606], [1.102, 2.206, -14.618], [-9.247, 7.672, -14.634], [-1.995, 1.54, -14.598], [-6.451, 8.495, -14.561], [-8.613, 11.412, -14.405], [-5.534, 5.427, -14.432], [0.403, 5.257, -14.395], [-8.77, 4.594, -14.339], [-2.607, 4.446, -14.384], [-10.993, 7.81, -12.066], [-8.749, 6.231, -12.089], [-2.246, 7.656, -12.023], [-4.51, 6.187, -11.996], [-8.727, 12.332, -11.878], [-6.601, 7.864, -11.94], [-2.177, 1.467, -11.908], [-0.014, 6.184, -11.873], [-4.428, 4.603, -9.857], [-2.247, 9.261, -9.871], [-8.756, 4.695, -9.869], [-10.94, 9.272, -9.813], [-2.227, 3.103, -9.826], [-0.032, 4.586, -9.777], [-8.758, 10.789, -9.741], [-6.556, 9.337, -9.751], [-2.218, 7.732, -7.668], [-4.386, 6.159, -7.664], [-10.932, 7.714, -7.645], [-2.22, 1.556, -7.647], [-8.737, 6.185, -7.649], [-0.03, 6.189, -7.637], [-6.549, 7.724, -7.634], [-0.031, 0.026, -7.618], [-6.555, 9.27, -5.463], [-6.555, 3.09, -5.463], [-10.925, 9.27, -5.463], [-2.185, 3.09, -5.463], [-8.74, 4.635, -5.463], [-4.37, 4.635, -5.463], [-8.74, 10.816, -5.463], [0.0, 4.635, -5.463], [-8.74, 6.18, -3.278], [-4.37, 6.18, -3.278], [0.0, 0.0, -3.278], [0.0, 6.18, -3.278], [-6.555, 7.725, -3.278], [-2.185, 7.725, -3.278], [-10.925, 7.725, -3.278], [-2.185, 1.545, -3.278], [-6.555, 9.27, -1.092], [-6.555, 3.09, -1.092], [-10.925, 9.27, -1.092], [-2.185, 3.09, -1.092], [-8.74, 4.635, -1.092], [-4.37, 4.635, -1.092], [-8.74, 10.816, -1.092], [0.0, 4.635, -1.092], [-8.74, 6.18, 1.092], [-4.37, 6.18, 1.092], [0.0, 0.0, 1.092], [0.0, 6.18, 1.092], [-6.555, 7.725, 1.092], [-2.185, 7.725, 1.092], [-10.925, 7.725, 1.092], [-2.185, 1.545, 1.092], [-6.555, 9.27, 3.278], [-6.555, 3.09, 3.278], [2.185, 3.09, 3.278], [-2.185, 3.09, 3.278], [-8.74, 4.635, 3.278], [-4.37, 4.635, 3.278], [-8.74, 10.816, 3.278], [0.0, 4.635, 3.278], [-8.74, 6.18, 5.463], [-4.37, 6.18, 5.463], [0.0, 0.0, 5.463], [0.0, 6.18, 5.463], [-6.555, 7.725, 5.463], [-2.185, 7.725, 5.463], [-10.925, 7.725, 5.463], [-2.185, 1.545, 5.463], [-6.54, 9.326, 7.576], [-8.744, 10.765, 7.585], [-0.0, 4.591, 7.612], [-2.177, 3.082, 7.648], [-2.203, 9.282, 7.654], [-10.931, 9.248, 7.658], [-8.737, 4.682, 7.665], [-4.373, 4.603, 7.661], [0.007, 6.222, 9.691], [-6.535, 7.844, 9.747], [-2.102, 1.434, 9.738], [-4.416, 6.169, 9.818], [-8.694, 12.204, 9.796], [-2.212, 7.715, 9.818], [-8.709, 6.244, 9.852], [-10.998, 7.769, 9.926], [-8.803, 4.724, 12.148], [-5.618, 5.486, 12.224], [-2.688, 4.58, 12.195], [0.366, 5.402, 12.233], [-8.566, 10.938, 12.204], [-6.407, 8.548, 12.353], [-1.979, 1.674, 12.405], [0.94, 2.273, 12.42], [-9.421, 7.768, 12.476], [-2.056, 8.173, 12.459], [-6.97, 4.263, 14.142], [-8.063, 9.022, 14.153], [-1.489, 5.981, 14.116], [-0.383, 1.242, 14.301], [1.253, 6.688, 14.326], [-6.109, 7.002, 14.322], [-11.622, 5.494, 14.353], [-5.314, 9.724, 14.331], [0.422, 3.889, 14.35], [-8.922, 6.188, 14.36], [-4.22, 5.085, 14.393], [3.108, 4.714, 14.374], [-2.345, 3.128, 14.389], [-4.99, 2.402, 14.372], [-3.497, 7.774, 14.377], [-10.81, 8.182, 14.427], [-8.415, 10.519, 16.37], [-6.53, 8.582, 16.352], [-1.844, 7.431, 16.35], [-7.314, 5.868, 16.362], [2.792, 6.273, 16.383], [-5.423, 3.94, 16.385], [-3.758, 9.355, 16.378], [-0.755, 2.795, 16.388], [0.023, 5.501, 16.38], [-9.188, 7.835, 16.387], [-2.619, 4.761, 16.403], [-11.958, 7.013, 16.413], [-10.062, 5.095, 16.398], [1.967, 3.582, 16.415], [-4.598, 6.651, 16.416], [-3.504, 2.015, 16.435], [-3.402, 7.811, 18.472], [-4.222, 5.094, 18.463], [-0.694, 8.576, 18.484], [-5.333, 9.71, 18.457], [-6.158, 7.037, 18.47], [-6.963, 4.324, 18.458], [-8.048, 8.97, 18.453], [-8.862, 6.265, 18.462], [3.154, 4.72, 18.485], [-10.779, 8.185, 18.464], [-7.238, 11.656, 18.482], [1.223, 6.625, 18.459], [0.414, 3.955, 18.481], [-0.403, 1.239, 18.465], [-1.489, 5.894, 18.464], [-2.311, 3.182, 18.474], [-4.591, 6.662, 20.547], [-5.413, 3.958, 20.572], [-1.863, 7.433, 20.566], [-6.497, 8.591, 20.579], [-7.321, 5.889, 20.555], [-3.772, 9.368, 20.568], [-9.232, 7.814, 20.569], [-10.046, 5.12, 20.553], [1.971, 3.57, 20.556], [-11.964, 7.041, 20.572], [-8.414, 10.523, 20.57], [0.051, 5.505, 20.588], [-0.765, 2.802, 20.555], [2.778, 6.275, 20.569], [-2.674, 4.734, 20.57], [-3.497, 2.031, 20.558], [-3.414, 7.81, 22.682], [-4.224, 5.106, 22.661], [-0.68, 8.582, 22.676], [-5.32, 9.741, 22.662], [-6.141, 7.035, 22.665], [-6.954, 4.336, 22.662], [-8.048, 8.967, 22.647], [-8.871, 6.258, 22.682], [3.143, 4.714, 22.677], [-10.774, 8.195, 22.662], [-7.231, 11.666, 22.674], [1.236, 6.65, 22.66], [0.418, 3.946, 22.658], [-0.403, 1.246, 22.661], [-1.497, 5.877, 22.656], [-2.319, 3.173, 22.676], [-4.604, 6.658, 24.752], [-5.397, 3.975, 24.771], [-1.852, 7.43, 24.765], [-6.493, 8.587, 24.773], [-7.303, 5.907, 24.756], [-3.776, 9.377, 24.77], [-9.217, 7.846, 24.778], [-10.058, 5.106, 24.762], [1.952, 3.562, 24.75], [-11.959, 7.048, 24.765], [-8.408, 10.518, 24.756], [0.059, 5.498, 24.772], [-0.755, 2.819, 24.749], [2.779, 6.274, 24.766], [-2.668, 4.754, 24.772], [-3.501, 2.018, 24.763]]}}], "notes_on_the_results": {"notes": ["the search could add or remove atoms at the chemical potentials given, as if from a reservoir, and the interface energy includes what that gained; had the two crystals been their only source, with pure elements left over, the same cells would give 0.95 J/m², or less if those elements reacted in turn"]}, "run_times": ["structure search with the learned potential PET-MAD, 4 runs (105 to 236 atoms): 682 to 1,526 s each on 16 vCPUs (AMD EPYC, Intel Xeon).", "r²SCAN relaxation in our DFT code (105 atoms): 344 s on 16 vCPUs (AMD EPYC).", "r²SCAN single point in our DFT code (105 atoms): 260 s on 16 vCPUs (AMD EPYC).", "r²SCAN relaxation in our DFT code (236 atoms): 391 s on 60 vCPUs (AMD EPYC).", "r²SCAN single point in our DFT code (236 atoms): 267 s on 60 vCPUs (AMD EPYC)."]}